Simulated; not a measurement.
{"formula": "RbK2SeF", "space_group": "P4/mmm", "property": "orbital make-up of the electronic states", "method": {"name": "r²SCAN+rVV10, with Löwdin's projections of the states", "program": "our DFT code", "known_error": "In our tests on 61 crystals, our DFT code and VASP agreed within 0.05 eV on a centre and 1 point on a share nine times in ten, but another choice of orbitals often changes a share by 10 to 60% of itself, and typically moves a centre by 0.1 eV, or by 0.3 for an early metal's d and 0.7 for a metal's p."}, "notes": ["Our DFT code projects the states on free atoms' orbitals, made orthogonal by Löwdin's method, and our own script averages over energy, so counts and shares are approximate.", "A shell's centre is the mean energy of the middle 80% of its filled states, over all its element's atoms, and its marks are the means around their 10% and 90% points. Its count includes its share of the bonds, so a formally empty shell has one too.", "What a shell has below the lowest energy that is counted, as in the 2s bands of N, O and F, is left out, so its count can be short.", "Energies are from the valence-band top, and states are counted down to −12 eV, or −17 for Rb 4p and K 3p. A shell may have gaps between its marks, so its centre is a mean and needn't be a level. Weight in a distant band can pull a mark far out, and the centre too.", "The shares of the highest filled and the lowest empty state are means over any states that are degenerate with them. Those within 0.3 eV can differ, since a flatter band nearby can outweigh that state.", "These states are calculated without spin–orbit coupling, which would split Rb 4p and Se 4p.", "The remaining notes are on the crystal's structure and ground state.", "The gap in r²SCAN+rVV10 is typically 20 to 30% too narrow, by our tests."], "caution": "Some of these results are doubtful; see the notes after them.", "values": {"filled_shells": {"Rb 4p": {"electrons_per_atom": 6.0, "centre_eV": -10.75, "lower_mark_eV": -11.0, "upper_mark_eV": -10.4}, "K 3p": {"electrons_per_atom": 6.0, "centre_eV": -13.85, "lower_mark_eV": -14.0, "upper_mark_eV": -13.7}, "Se 4p": {"electrons_per_atom": 5.4, "centre_eV": -0.5, "lower_mark_eV": -0.9, "upper_mark_eV": -0.2}, "F 2p": {"electrons_per_atom": 5.8, "centre_eV": -4.48, "lower_mark_eV": -4.8, "upper_mark_eV": -4.1}}, "shares_within_0.3_eV_of_the_valence_band_top_percent": {"Se 4p": 95, "the rest": 5}, "shares_within_0.3_eV_of_the_conduction_band_bottom_percent": {"Se 4p": 3, "the rest": 96}, "shares_of_the_highest_filled_state_percent": {"Se 4p": 98, "the rest": 2}, "shares_of_the_lowest_empty_state_percent": {"the rest": 100}}, "structure": {"cell": {"a": 5.105, "c": 5.257}, "sites": [["Rb", "1a", 0, 0, 0], ["K", "2e", 0, 0.5, 0.5], ["Se", "1c", 0.5, 0.5, 0], ["F", "1b", 0, 0, 0.5]], "relaxed_in": "r²SCAN+rVV10", "starting_structure": "a calculated one from the Alexandria database"}, "ground_state": {"method": "r²SCAN+rVV10", "program": "our DFT code", "energy_above_hull_meV_per_atom": 15, "magnetic_order": "none"}, "notes_on_the_results": {"notes": ["The highest energy at which Rb 4p holds most of the states is −10.56 eV, with no empty range between that and the next filled states. The highest energy at which K 3p holds most of the states is −13.61 eV, and the next band begins 2.45 eV above that.", "The rest of the states lies in shells that aren't named, such as most elements' outer s, or in no orbital, as between the atoms. At the conduction-band bottom it is so large that the named shells are a poor description. Most metals' empty p shells aren't projected on, so their neighbours' counts and shares take in part of that weight."]}, "run_times": {"this_property": ["Our DFT code, r²SCAN+rVV10 single point with density of states (5 atoms, 5×5×5 k-mesh, 11×11×11 k-mesh for the density of states): 26 s on 4 vCPUs (Intel Xeon)."]}}